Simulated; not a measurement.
{"formula": "Dy2Al3Si2", "space_group": "C2/m", "property": "plasma frequency and Fermi velocity", "method": {"name": "r²SCAN", "program": "Our DFT code and BoltzTraP2 26.3.1", "known_error": "In our tests on 28 metals, its plasma frequencies missed the measured ones by 13% in the median and were mostly too high, most of all in the magnets Fe and FeSn, at 1.7 and 2.6 times the measured."}, "notes": ["BoltzTraP2 interpolated the bands from 432 irreducible k-points. The sums over the Fermi surface are at 300 K, without spin–orbit coupling. The plasma frequency is Drude's, unscreened. All electrons are taken to have one mean free path λ, which isn't calculated. Correlations that make electrons heavier are left out.", "The remaining notes are on the crystal's structure and ground state.", "Dy is calculated as trivalent, with its 4f electrons held in the core, so their moment and levels are left out. Its PAW file is pslibrary's, regenerated with an added f projector that was set by agreement with VASP."], "values": {"plasma_frequency_eV": 4.3, "rms_fermi_velocity_1e5_m_per_s": 7.08, "resistivity_times_mean_free_path_1e-16_ohm_m2": 19.9, "lowest_plasma_frequency_eV": 3.87, "highest_plasma_frequency_eV": 4.6, "resistivity_times_mean_free_path_along_best_axis_1e-16_ohm_m2": 18.0, "resistivity_times_mean_free_path_along_worst_axis_1e-16_ohm_m2": 22.6}, "structure": {"cell": {"a": 10.131, "b": 4.033, "c": 6.587, "beta": 100.97}, "sites": [["Dy", "4i", 0.3801, 0, 0.6777], ["Al", "2a", 0, 0, 0], ["Al", "4i", 0.3064, 0, 0.132], ["Si", "4i", 0.0924, 0, 0.6408]], "relaxed_in": "r²SCAN", "starting_structure": "a measured one from the Crystallography Open Database"}, "ground_state": {"method": "r²SCAN", "program": "our DFT code", "energy_above_hull_meV_per_atom": 0, "magnetic_order_without_4f_moments": "none"}, "notes_on_the_results": {"notes": ["The plasma frequency is 4.60 eV at 2° from [101], 4.40 along b and 3.87 at 23° from c, with a root mean square of 4.30. On their own k-mesh, these sums have 0.27 states per eV and atom at the Fermi level.", "The resistivity times λ is 18.0 × 10⁻¹⁶ Ω m² along [101], 19.7 along b and 22.6 at 25° from c, with a harmonic mean of 19.9."]}, "run_times": {"this_property": ["Our DFT code, r²SCAN single point with band energies, 3 runs (7 atoms, 360 k-points): from 7 s (bands at 164 k-points) to 9 s (bands at 432 k-points) on 16 vCPUs (AMD EPYC), summing to 23 s.", "BoltzTraP2, band interpolation and Boltzmann transport, 2 runs (7 atoms, 5 bands): 6 s (432 irreducible k-points) and 7 s (164 irreducible k-points) on 4 vCPUs (AMD EPYC).", "Together these used 7.0 vCPU-minutes."]}}